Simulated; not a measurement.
{"formula": "PtS2", "space_group": "Pnma", "property": "refractive index and optical absorption", "method": {"name": "r²SCAN by independent particles, moved to HSE06's gap, without excitons, local fields, phonons or spin–orbit coupling", "program": "dft", "known_error": "In our tests on 54 crystals with direct gaps over 1.2 eV, it missed the refractive index measured below the gap by 3% on average, while Abbe numbers were about a quarter too high, and absorption near the edge was often only half the measured."}, "notes": ["If p, d or f levels of Pt form a band edge, spin–orbit coupling mixes them, which can brighten a weak or forbidden transition, though not one that parity forbids.", "The onsets share the error of HSE06's gap. In our tests on nine compounds of Pd, Pt or Ir without moments, none an oxide, fluoride or chloride, HSE06 missed the measured gap by 0.3 eV on average, either way.", "Coordinates of k are in the reciprocal axes of the conventional cell."], "caution": "Some of these results are doubtful; see the notes after them.", "values": {"refractive_index_at_long_wavelengths": 3.84, "electronic_permittivity": 14.8, "refractive_index_at_589_nm": 4.89, "refractive_index_at_589_nm_by_polarisation": {"along a": 5.07, "along b": 4.98, "along c": 4.65}, "birefringence_at_long_wavelengths": 0.357, "birefringence_at_589_nm": 0.42, "abbe_number": null, "onset_of_direct_absorption_at_1_per_μm_eV": 1.38, "onset_above_band_gap_eV": 0.27, "onset_of_direct_absorption_at_10_per_μm_eV": 1.78, "direct_absorption_at_589_nm_per_μm": 27, "efficiency_of_an_ideal_solar_cell_0.5_μm_thick_by_direct_absorption_percent": 25.1}, "structure": {"cell": {"a": 10.856, "b": 3.563, "c": 5.787}, "sites": [["Pt", "4c", 0.1366, 0.25, 0.0775], ["S", "4c", 0.235, 0.25, 0.4511], ["S", "4c", 0.4889, 0.25, 0.7278]], "relaxed_in": "r²SCAN", "starting_structure": "a calculated one from the Open Quantum Materials Database"}, "ground_state": {"method": "r²SCAN", "program": "dft", "energy_above_hull_meV_per_atom": 86, "magnetic_order": "none"}, "notes_on_the_results": {"notes": ["Every transition is moved up by 0.53 eV, which makes the least direct gap 1.38 eV, as in HSE06. The band gap in HSE06 is 1.11 eV, and without phonons nothing is absorbed between the two.", "The transition across r²SCAN's least direct gap, at a point near k = (0.04, 0.01, 0.37), is weak: its Kane energy 2|p|²/m is 0.03 eV, as a mean over polarisations (0.07 along a, 0.01 along b and 0.01 along c). The first transition at that point whose mean Kane energy is 1 eV or more lies 1.43 eV higher.", "The polarisations' onsets lie close together: their spread, from where one reaches 1 per μm to where all do, is 0.03 eV.", "Up to 8 eV, the mean ε₂, smoothed by 0.1 eV, has a peak of 21 at 3.1 eV.", "Light of 589 nm lies above the direct gap, so the index there is the real part of a complex one, which we haven't tested and which can change fast with the wavelength. The mean index doesn't rise from 656 nm to 486, where it is 4.79 and 4.64, so it has no Abbe number.", "Sunlight (AM1.5G) offers 43.9 mA/cm² above the band gap of 1.11 eV, of which a film 500 nm thick on a mirror, with no reflection at its front, absorbs 33.5 by direct transitions. With only the radiative loss of a perfect absorber with that gap, a film's efficiency would be 25.1%.", "Spin–orbit coupling, which is left out, widens the least direct gap by 0.05 eV, and may move the onsets by as much.", "The remaining notes are on the crystal's structure and ground state.", "The crystal lies 86 meV per atom above another structure of this formula, a measured one (COD 1541044) in space group P-3m1.", "At its size, the gap in r²SCAN is typically 20 to 40% too narrow, by our tests, and can be under half the real one."]}, "run_times": {"this_property": ["HSE06 single point with band energies (12 atoms, 72 k-points, bands at 8 k-points): 29 s on 16 vCPUs (AMD EPYC).", "r²SCAN single point with independent-particle optics (12 atoms, 162 k-points, 125 bands, k·p interpolation between the k-points): 78 s on 4 vCPUs (AMD EPYC).", "r²SCAN single point with independent-particle optics (12 atoms, 162 k-points, 1 k-point for the optics, 37 empty bands): 21 s on 4 vCPUs (AMD EPYC).", "Together these used 14 vCPU-minutes."]}}